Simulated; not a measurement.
{"material": "amorphous Si₀.₇Ta₀.₃O₂.₁₅ on AlGaAs₂", "family": "amorphous insulators on silicon, germanium and other cubic channels", "design": {"channel": "AlGaAs2", "host": "Si", "guest": "Ta", "share": 0.3, "nitrogen": 0}, "what": "one periodic stack of amorphous Si₀.₇Ta₀.₃O₂.₁₅ and AlGaAs₂(001), with two interfaces", "formula": "Al24Ga24Ta14As40O111Si32", "method": "A stack is periodic, with two abrupt interfaces on AlGaAs₂(001), and has no native oxide, interlayer, hydrogen or fixed charge. Both of the channel's faces end in Al and Ga. The insulator has just enough extra anions to take the electrons of the faces' cut bonds. The channel is an unstrained, ordered cell of eight atoms, and not a random alloy. The insulator was melted and quenched between the faces by the learned potential PET-MAD, with every mass set to 25 u, under restraints that keep the channel whole, its back bonds free of anions, the anions apart and the film unpolarised. Then r²SCAN relaxed it for up to about eight steps at one k-point, with the channel's inner planes held, and lined up the two sides by the potentials at their atoms. The insulator's edges are medians over 6 cells of the glass alone, which PET-MAD quenched and r²SCAN relaxed. They are from PBE0 with 1/ε∞ of exact exchange, in one snapshot of PET-MAD's zero-point and 300 K vibrations. The channel's edges are HSE06's at r²SCAN's lattice, with the valence edge raised as spin–orbit coupling raises r²SCAN's. The code is our DFT code, but for the channel's lattice and spin–orbit shift and the glass's ε∞, which are VASP's.", "check_against_measurements": {"summary": "This method failed its check, against internal photoemission from one group on 12 channels and photoemission from seven groups on silicon. Between channels, a change in the insulator's conduction edge over the channel's valence edge was 0.68 eV off (root mean square), where 0.5 was allowed and predicting no change gives 0.70. A change of insulator was 0.69 eV off for electrons, against 0.64, and 0.87 for holes, against 0.92. Without silica, both were about twice as far off as predicting no change. Against internal photoemission, the conduction edges of insulators other than silica lay 0.5 eV too low on silicon, on average, and 0.5 eV too high on germanium. Barriers for holes were 0.7 eV too high on average, and Al₂O₃'s and HfO₂'s on silicon 0.9 to 2.3 eV too high. Nine of the alloy channels weren't compared, SiGe among them. The channel's gap, which the barrier for electrons subtracts, is unchecked, as are the density, the permittivity and the bonds.", "properties": {}}, "caveats": ["The potential feels no long-range field, and it sets where the ions near the interface end up, and so the interface's dipole. Melting eight pairs again in r²SCAN moved their mean barriers by up to 0.7 eV, and the standard errors leave that out.", "A stack has a gap if r²SCAN gives it over 0.3 eV at its one k-point. The others are averaged in, and the mean is unsound if they are the majority.", "By our own rule, a cell is partly crystallised if its cations' strongest Bragg peak is over half a perfect crystal's. Glassy ones have 0.15 to 0.4 of it, and some lie between.", "The hybrid's gaps of these glasses can miss those of real films by about 2 eV either way. Silica's is 9.9 eV against a measured 8.9 (Afanas'ev and Stesmans, 2000)."], "this_stack": {"electron_barrier_ev": 1.329, "hole_barrier_ev": 4.971, "r2scan_gap_at_one_k_point_ev": 1.379}, "mean_of_all_stacks": {"electron_barrier_ev": 0.99, "hole_barrier_ev": 5.31, "percent_with_a_gap": 90.0}, "partly_crystallised": false, "strongest_bragg_peak_of_the_cations": 0.258, "mean_atom_of_the_channel_faces": {"bonds_to_insulator_anions": 2.062, "bonds_to_insulator_cations": 0.125, "bonds_along_the_face": 0.0, "share_with_under_four_bonds": 0.125}, "largest_force_left_ev_angstrom": 0.055, "quench_ps": 13.8, "structure_from_learned_potential": {"lattice_angstrom": [[11.347, 0.0, 0.0], [0.0, 11.347, 0.0], [0.0, 0.0, 34.707]], "sites_fractional": [["Al", 0.9874, 0.9865, 0.4084], ["Ga", 0.2349, 0.2021, 0.4025], ["Al", 0.9808, 0.4727, 0.4153], ["Ga", 0.2629, 0.7832, 0.4056], ["Al", 0.4912, 0.9513, 0.4302], ["Ga", 0.768, 0.2864, 0.4042], ["Al", 0.5529, 0.5404, 0.4109], ["Ga", 0.7685, 0.7656, 0.3965], ["As", 0.1256, 0.3694, 0.3728], ["As", 0.3985, 0.1183, 0.3684], ["As", 0.1185, 0.8747, 0.3629], ["As", 0.3837, 0.6304, 0.3741], ["As", 0.6269, 0.3924, 0.3646], ["As", 0.8718, 0.1275, 0.3698], ["As", 0.6158, 0.8878, 0.3701], ["As", 0.8892, 0.6165, 0.3675], ["Al", 0.0013, 0.2497, 0.3284], ["Ga", 0.2571, 0.0057, 0.3277], ["Al", 0.0008, 0.7463, 0.3253], ["Ga", 0.2515, 0.4987, 0.331], ["Al", 0.5005, 0.2544, 0.3271], ["Ga", 0.7476, 0.0045, 0.3282], ["Al", 0.5009, 0.7543, 0.3283], ["Ga", 0.7574, 0.5061, 0.3251], ["As", 0.1246, 0.125, 0.2861], ["As", 0.3754, 0.375, 0.2861], ["As", 0.1246, 0.625, 0.2861], ["As", 0.3754, 0.875, 0.2861], ["As", 0.6246, 0.125, 0.2861], ["As", 0.8754, 0.375, 0.2861], ["As", 0.6246, 0.625, 0.2861], ["As", 0.8754, 0.875, 0.2861], ["Al", 0.0, 0.0, 0.2452], ["Ga", 0.25, 0.25, 0.2452], ["Al", 0.0, 0.5, 0.2452], ["Ga", 0.25, 0.75, 0.2452], ["Al", 0.5, 0.0, 0.2452], ["Ga", 0.75, 0.25, 0.2452], ["Al", 0.5, 0.5, 0.2452], ["Ga", 0.75, 0.75, 0.2452], ["As", 0.1246, 0.375, 0.2043], ["As", 0.3754, 0.125, 0.2043], ["As", 0.1246, 0.875, 0.2043], ["As", 0.3754, 0.625, 0.2043], ["As", 0.6246, 0.375, 0.2043], ["As", 0.8754, 0.125, 0.2043], ["As", 0.6246, 0.875, 0.2043], ["As", 0.8754, 0.625, 0.2043], ["Al", 0.0, 0.25, 0.1635], ["Ga", 0.25, 0.0, 0.1635], ["Al", 0.0, 0.75, 0.1635], ["Ga", 0.25, 0.5, 0.1635], ["Al", 0.5, 0.25, 0.1635], ["Ga", 0.75, 0.0, 0.1635], ["Al", 0.5, 0.75, 0.1635], ["Ga", 0.75, 0.5, 0.1635], ["As", 0.1246, 0.125, 0.1226], ["As", 0.3754, 0.375, 0.1226], ["As", 0.1246, 0.625, 0.1226], ["As", 0.3754, 0.875, 0.1226], ["As", 0.6246, 0.125, 0.1226], ["As", 0.8754, 0.375, 0.1226], ["As", 0.6246, 0.625, 0.1226], ["As", 0.8754, 0.875, 0.1226], ["Al", 0.9947, 0.0048, 0.0814], ["Ga", 0.2438, 0.2539, 0.0818], ["Al", 0.995, 0.5061, 0.0813], ["Ga", 0.2464, 0.7511, 0.0829], ["Al", 0.4964, 0.0056, 0.0813], ["Ga", 0.744, 0.2544, 0.081], ["Al", 0.4962, 0.5058, 0.0817], ["Ga", 0.7519, 0.7494, 0.0799], ["As", 0.1042, 0.366, 0.0396], ["As", 0.3774, 0.147, 0.0405], ["As", 0.1111, 0.8673, 0.0442], ["As", 0.3761, 0.6345, 0.0402], ["As", 0.6163, 0.3828, 0.0401], ["As", 0.8641, 0.127, 0.0401], ["As", 0.612, 0.8695, 0.0413], ["As", 0.8928, 0.6421, 0.0381], ["Al", 0.9526, 0.2641, 0.9938], ["Ga", 0.2685, 0.9797, 0.0187], ["Al", 0.9939, 0.8051, 0.9826], ["Ga", 0.2354, 0.5061, 0.0112], ["Al", 0.5161, 0.2502, 0.9926], ["Ga", 0.7017, 0.0263, 0.0046], ["Al", 0.4643, 0.7893, 0.9947], ["Ga", 0.7588, 0.5055, 0.0074], ["O", 0.8713, 0.5581, 0.921], ["Ta", 0.3415, 0.1829, 0.507], ["O", 0.2723, 0.0074, 0.5039], ["O", 0.9308, 0.52, 0.5292], ["Si", 0.6752, 0.7563, 0.6102], ["Si", 0.3204, 0.0853, 0.7852], ["O", 0.6607, 0.2412, 0.4505], ["O", 0.2505, 0.2949, 0.5313], ["O", 0.2262, 0.517, 0.9606], ["O", 0.4056, 0.8145, 0.5409], ["O", 0.1016, 0.2458, 0.8591], ["Ta", 0.2629, 0.2917, 0.8573], ["O", 0.6201, 0.7744, 0.5674], ["O", 0.3629, 0.913, 0.6117], ["O", 0.4, 0.7698, 0.691], ["Si", 0.041, 0.8507, 0.558], ["O", 0.124, 0.5977, 0.8975], ["Si", 0.8955, 0.4212, 0.9302], ["Si", 0.6337, 0.1153, 0.6717], ["Si", 0.5181, 0.5033, 0.8639], ["O", 0.022, 0.9688, 0.4615], ["Si", 0.4743, 0.2744, 0.9047], ["O", 0.3249, 0.604, 0.7515], ["O", 0.9085, 0.9955, 0.91], ["Ta", 0.4546, 0.8857, 0.6569], ["O", 0.3274, 0.6212, 0.6394], ["Si", 0.1539, 0.4816, 0.9229], ["O", 0.7278, 0.6246, 0.6124], ["O", 0.71, 0.952, 0.866], ["O", 0.367, 0.1926, 0.8886], ["Si", 0.1545, 0.7285, 0.9138], ["Si", 0.9126, 0.8478, 0.6377], ["O", 0.3901, 0.3716, 0.7506], ["O", 0.6474, 0.6486, 0.4331], ["O", 0.1315, 0.0337, 0.9155], ["O", 0.0915, 0.7333, 0.5376], ["Si", 0.4358, 0.7268, 0.9101], ["Si", 0.4141, 0.1356, 0.7052], ["O", 0.9408, 0.9761, 0.6571], ["O", 0.431, 0.0223, 0.8075], ["O", 0.7221, 0.3, 0.8298], ["O", 0.9914, 0.1784, 0.955], ["O", 0.8708, 0.3793, 0.4286], ["O", 0.3623, 0.897, 0.9891], ["Si", 0.0368, 0.1568, 0.8287], ["O", 0.1176, 0.6092, 0.6865], ["O", 0.3662, 0.1497, 0.748], ["O", 0.9369, 0.9089, 0.5317], ["O", 0.6122, 0.2457, 0.8945], ["Si", 0.7826, 0.6581, 0.9369], ["O", 0.9985, 0.8265, 0.6015], ["Ta", 0.3695, 0.4911, 0.7856], ["O", 0.7693, 0.1058, 0.6852], ["O", 0.472, 0.2725, 0.4944], ["O", 0.5031, 0.7409, 0.9498], ["O", 0.452, 0.6077, 0.5745], ["O", 0.4767, 0.8183, 0.876], ["O", 0.859, 0.3831, 0.9753], ["Ta", 0.0064, 0.289, 0.7406], ["Si", 0.7908, 0.5129, 0.6315], ["O", 0.3565, 0.2503, 0.6842], ["O", 0.6646, 0.3936, 0.5066], ["O", 0.5926, 0.213, 0.6401], ["O", 0.2621, 0.4274, 0.8198], ["Ta", 0.9606, 0.6095, 0.7027], ["O", 0.4721, 0.4278, 0.624], ["O", 0.6197, 0.1475, 0.9873], ["Si", 0.9312, 0.8442, 0.7601], ["O", 0.0535, 0.5469, 0.4517], ["O", 0.9978, 0.9582, 0.9766], ["O", 0.1575, 0.9368, 0.5642], ["O", 0.2775, 0.1838, 0.8148], ["O", 0.8943, 0.154, 0.8315], ["O", 0.2934, 0.7915, 0.8006], ["O", 0.7784, 0.8483, 0.621], ["O", 0.274, 0.173, 0.4576], ["O", 0.6757, 0.1673, 0.5214], ["O", 0.1288, 0.0765, 0.4141], ["Ta", 0.3216, 0.9439, 0.5599], ["Si", 0.3009, 0.3505, 0.7119], ["Si", 0.6683, 0.1133, 0.4777], ["O", 0.9039, 0.9543, 0.7309], ["Ta", 0.0393, 0.6112, 0.5013], ["O", 0.2348, 0.3952, 0.8982], ["O", 0.0648, 0.3688, 0.5661], ["O", 0.2767, 0.4576, 0.586], ["O", 0.2301, 0.9853, 0.7703], ["Si", 0.7065, 0.336, 0.8745], ["O", 0.6978, 0.9568, 0.954], ["O", 0.55, 0.662, 0.5062], ["O", 0.0356, 0.4056, 0.9311], ["O", 0.0776, 0.0245, 0.8404], ["O", 0.0629, 0.2079, 0.7855], ["O", 0.5192, 0.4419, 0.4469], ["O", 0.8301, 0.8601, 0.7941], ["Si", 0.5866, 0.3419, 0.6197], ["Ta", 0.8706, 0.8848, 0.4803], ["O", 0.7059, 0.0938, 0.7936], ["O", 0.3098, 0.4764, 0.692], ["O", 0.0591, 0.8451, 0.7803], ["O", 0.2959, 0.7441, 0.9136], ["O", 0.6991, 0.408, 0.6376], ["O", 0.8493, 0.267, 0.7653], ["O", 0.5015, 0.8145, 0.4523], ["O", 0.4969, 0.5362, 0.8182], ["Si", 0.5067, 0.7103, 0.5478], ["O", 0.6081, 0.3179, 0.5744], ["Si", 0.6036, 0.7343, 0.4694], ["O", 0.1036, 0.7403, 0.9564], ["O", 0.5465, 0.0494, 0.4655], ["O", 0.3779, 0.0131, 0.6854], ["Si", 0.8972, 0.0487, 0.6946], ["O", 0.2825, 0.9485, 0.862], ["O", 0.8408, 0.5365, 0.6741], ["O", 0.1742, 0.5163, 0.5198], ["O", 0.5637, 0.7693, 0.6384], ["O", 0.191, 0.8077, 0.4542], ["O", 0.8358, 0.3173, 0.5522], ["O", 0.2057, 0.7778, 0.7271], ["O", 0.9352, 0.73, 0.4816], ["O", 0.7235, 0.7357, 0.9024], ["O", 0.9751, 0.4532, 0.7304], ["O", 0.5557, 0.146, 0.7094], ["Si", 0.7936, 0.208, 0.8031], ["O", 0.6995, 0.5958, 0.9679], ["Ta", 0.4004, 0.8772, 0.8317], ["Si", 0.0094, 0.0457, 0.9406], ["O", 0.8989, 0.4748, 0.6039], ["O", 0.6528, 0.4701, 0.8738], ["Ta", 0.7764, 0.8961, 0.9146], ["O", 0.3904, 0.0949, 0.5542], ["O", 0.9128, 0.7109, 0.7436], ["O", 0.591, 0.9865, 0.657], ["Ta", 0.1965, 0.9739, 0.4557], ["Si", 0.1456, 0.9591, 0.8756], ["O", 0.862, 0.7748, 0.953], ["Si", 0.3818, 0.5306, 0.6077], ["Ta", 0.2821, 0.644, 0.6949], ["O", 0.9777, 0.1654, 0.7049], ["O", 0.4632, 0.5985, 0.8917], ["Ta", 0.6997, 0.9395, 0.8133], ["O", 0.4463, 0.3796, 0.8711], ["O", 0.5675, 0.8499, 0.8061], ["O", 0.0996, 0.8255, 0.8836], ["O", 0.7175, 0.8113, 0.4826], ["O", 0.8271, 0.3396, 0.8992], ["O", 0.4617, 0.3053, 0.9494], ["O", 0.7856, 0.0384, 0.4719], ["Si", 0.1931, 0.4151, 0.5513], ["Si", 0.6996, 0.2973, 0.5398], ["O", 0.9337, 0.7454, 0.669], ["Si", 0.9316, 0.4184, 0.5628], ["O", 0.1695, 0.3177, 0.7262], ["Si", 0.5782, 0.3462, 0.4732], ["Si", 0.1976, 0.8455, 0.7671], ["O", 0.8716, 0.8737, 0.4213], ["O", 0.3352, 0.9427, 0.4233]]}, "structure_after_r2scan": {"lattice_angstrom": [[11.347, 0.0, 0.0], [0.0, 11.347, 0.0], [0.0, 0.0, 34.707]], "sites_fractional": [["Al", 0.9932, 0.9778, 0.4084], ["Ga", 0.2378, 0.1946, 0.402], ["Al", 0.984, 0.4656, 0.4132], ["Ga", 0.2656, 0.7732, 0.4046], ["Al", 0.496, 0.9395, 0.4305], ["Ga", 0.7733, 0.2782, 0.4026], ["Al", 0.5561, 0.5311, 0.4098], ["Ga", 0.7705, 0.757, 0.3966], ["As", 0.1293, 0.3624, 0.3721], ["As", 0.4011, 0.113, 0.3681], ["As", 0.1238, 0.8691, 0.3626], ["As", 0.3861, 0.6233, 0.3738], ["As", 0.6302, 0.3845, 0.3641], ["As", 0.8757, 0.1199, 0.3698], ["As", 0.6194, 0.8821, 0.371], ["As", 0.8904, 0.6114, 0.367], ["Al", 0.001, 0.2475, 0.328], ["Ga", 0.2573, 0.0051, 0.3273], ["Al", 0.9997, 0.7449, 0.3251], ["Ga", 0.2509, 0.4963, 0.3301], ["Al", 0.4988, 0.2521, 0.3268], ["Ga", 0.7471, 0.0022, 0.328], ["Al", 0.5004, 0.752, 0.3284], ["Ga", 0.7561, 0.504, 0.3247], ["As", 0.1246, 0.125, 0.2861], ["As", 0.3754, 0.375, 0.2861], ["As", 0.1246, 0.625, 0.2861], ["As", 0.3754, 0.875, 0.2861], ["As", 0.6246, 0.125, 0.2861], ["As", 0.8754, 0.375, 0.2861], ["As", 0.6246, 0.625, 0.2861], ["As", 0.8754, 0.875, 0.2861], ["Al", 0.0, 0.0, 0.2452], ["Ga", 0.25, 0.25, 0.2452], ["Al", 0.0, 0.5, 0.2452], ["Ga", 0.25, 0.75, 0.2452], ["Al", 0.5, 0.0, 0.2452], ["Ga", 0.75, 0.25, 0.2452], ["Al", 0.5, 0.5, 0.2452], ["Ga", 0.75, 0.75, 0.2452], ["As", 0.1246, 0.375, 0.2043], ["As", 0.3754, 0.125, 0.2043], ["As", 0.1246, 0.875, 0.2043], ["As", 0.3754, 0.625, 0.2043], ["As", 0.6246, 0.375, 0.2043], ["As", 0.8754, 0.125, 0.2043], ["As", 0.6246, 0.875, 0.2043], ["As", 0.8754, 0.625, 0.2043], ["Al", 0.0, 0.25, 0.1635], ["Ga", 0.25, 0.0, 0.1635], ["Al", 0.0, 0.75, 0.1635], ["Ga", 0.25, 0.5, 0.1635], ["Al", 0.5, 0.25, 0.1635], ["Ga", 0.75, 0.0, 0.1635], ["Al", 0.5, 0.75, 0.1635], ["Ga", 0.75, 0.5, 0.1635], ["As", 0.1246, 0.125, 0.1226], ["As", 0.3754, 0.375, 0.1226], ["As", 0.1246, 0.625, 0.1226], ["As", 0.3754, 0.875, 0.1226], ["As", 0.6246, 0.125, 0.1226], ["As", 0.8754, 0.375, 0.1226], ["As", 0.6246, 0.625, 0.1226], ["As", 0.8754, 0.875, 0.1226], ["Al", 0.9969, 0.0021, 0.0817], ["Ga", 0.2459, 0.2524, 0.082], ["Al", 0.9969, 0.504, 0.0813], ["Ga", 0.2483, 0.7492, 0.0832], ["Al", 0.4975, 0.0037, 0.0811], ["Ga", 0.7451, 0.252, 0.0811], ["Al", 0.4979, 0.5032, 0.0812], ["Ga", 0.7528, 0.7481, 0.0804], ["As", 0.1035, 0.3611, 0.0396], ["As", 0.3774, 0.143, 0.0395], ["As", 0.1128, 0.8637, 0.0442], ["As", 0.3756, 0.6321, 0.0395], ["As", 0.616, 0.3762, 0.0392], ["As", 0.8642, 0.1213, 0.0402], ["As", 0.6122, 0.8653, 0.0409], ["As", 0.8931, 0.6397, 0.0378], ["Al", 0.9571, 0.2544, 0.9945], ["Ga", 0.269, 0.9754, 0.0174], ["Al", 0.998, 0.7899, 0.9844], ["Ga", 0.2339, 0.5023, 0.0115], ["Al", 0.5179, 0.24, 0.992], ["Ga", 0.7038, 0.0206, 0.0041], ["Al", 0.4639, 0.7857, 0.9948], ["Ga", 0.7606, 0.4986, 0.0079], ["O", 0.8737, 0.543, 0.92], ["Ta", 0.3561, 0.1659, 0.506], ["O", 0.28, 0.9926, 0.5039], ["O", 0.9422, 0.5054, 0.5285], ["Si", 0.6879, 0.7387, 0.6106], ["Si", 0.3454, 0.0734, 0.7866], ["O", 0.6659, 0.2266, 0.4491], ["O", 0.2626, 0.2749, 0.5311], ["O", 0.2342, 0.4943, 0.9604], ["O", 0.4165, 0.7964, 0.5407], ["O", 0.1074, 0.224, 0.8564], ["Ta", 0.2662, 0.2762, 0.8561], ["O", 0.6302, 0.7555, 0.5681], ["O", 0.3752, 0.8961, 0.6116], ["O", 0.4121, 0.7494, 0.6899], ["Si", 0.0542, 0.8329, 0.556], ["O", 0.1285, 0.581, 0.8985], ["Si", 0.8974, 0.4071, 0.9308], ["Si", 0.6509, 0.0978, 0.6644], ["Si", 0.5218, 0.4871, 0.8655], ["O", 0.0282, 0.9554, 0.4609], ["Si", 0.4776, 0.2554, 0.9032], ["O", 0.3295, 0.5868, 0.7521], ["O", 0.9123, 0.9868, 0.9098], ["Ta", 0.467, 0.8686, 0.656], ["O", 0.3371, 0.5986, 0.6393], ["Si", 0.1576, 0.4634, 0.9233], ["O", 0.742, 0.6077, 0.6127], ["O", 0.7196, 0.9328, 0.8644], ["O", 0.3698, 0.175, 0.8863], ["Si", 0.1588, 0.7099, 0.9164], ["Si", 0.9289, 0.8253, 0.6356], ["O", 0.3994, 0.3543, 0.7542], ["O", 0.6507, 0.6399, 0.4317], ["O", 0.1355, 0.0215, 0.9157], ["O", 0.1068, 0.718, 0.5347], ["Si", 0.4404, 0.7072, 0.9118], ["Si", 0.4444, 0.1165, 0.7076], ["O", 0.9642, 0.9532, 0.6544], ["O", 0.4389, 0.0117, 0.8163], ["O", 0.7353, 0.2834, 0.8296], ["O", 0.9972, 0.1656, 0.9562], ["O", 0.8729, 0.3742, 0.4273], ["O", 0.3623, 0.8929, 0.9872], ["Si", 0.0443, 0.1308, 0.8273], ["O", 0.1311, 0.5888, 0.6872], ["O", 0.4258, 0.1213, 0.753], ["O", 0.9502, 0.8944, 0.5308], ["O", 0.6146, 0.2261, 0.892], ["Si", 0.7876, 0.6453, 0.9363], ["O", 0.0097, 0.7988, 0.5987], ["Ta", 0.3744, 0.4782, 0.7877], ["O", 0.7888, 0.0861, 0.6751], ["O", 0.4818, 0.2635, 0.4939], ["O", 0.508, 0.7338, 0.9505], ["O", 0.4625, 0.5896, 0.5742], ["O", 0.4815, 0.7896, 0.875], ["O", 0.8618, 0.372, 0.9757], ["Ta", 0.0169, 0.2664, 0.7399], ["Si", 0.802, 0.4937, 0.6312], ["O", 0.373, 0.2279, 0.6896], ["O", 0.6793, 0.3817, 0.5033], ["O", 0.6061, 0.1946, 0.6333], ["O", 0.2617, 0.4169, 0.82], ["Ta", 0.9737, 0.5903, 0.7024], ["O", 0.4793, 0.4071, 0.6225], ["O", 0.6249, 0.1411, 0.9848], ["Si", 0.9399, 0.8328, 0.7574], ["O", 0.0622, 0.5365, 0.4494], ["O", 0.0012, 0.9418, 0.9755], ["O", 0.1695, 0.9187, 0.5645], ["O", 0.2905, 0.1804, 0.8103], ["O", 0.9019, 0.1286, 0.8298], ["O", 0.2965, 0.7796, 0.8], ["O", 0.7926, 0.8302, 0.6208], ["O", 0.2844, 0.157, 0.4575], ["O", 0.6832, 0.1562, 0.5205], ["O", 0.132, 0.0714, 0.4151], ["Ta", 0.3335, 0.927, 0.5588], ["Si", 0.3151, 0.3325, 0.7148], ["Si", 0.6732, 0.1008, 0.4769], ["O", 0.9063, 0.9367, 0.7264], ["Ta", 0.0498, 0.5957, 0.4994], ["O", 0.2344, 0.3763, 0.8971], ["O", 0.0752, 0.3507, 0.5651], ["O", 0.2846, 0.4417, 0.5844], ["O", 0.2559, 0.9766, 0.7681], ["Si", 0.7118, 0.3176, 0.8743], ["O", 0.7017, 0.9443, 0.9533], ["O", 0.56, 0.6463, 0.5057], ["O", 0.0376, 0.3903, 0.931], ["O", 0.088, 0.001, 0.8403], ["O", 0.0705, 0.1776, 0.7835], ["O", 0.527, 0.4318, 0.4461], ["O", 0.8376, 0.847, 0.7908], ["Si", 0.5978, 0.3284, 0.6169], ["Ta", 0.8791, 0.8701, 0.4795], ["O", 0.7105, 0.0788, 0.7926], ["O", 0.3259, 0.4566, 0.6935], ["O", 0.0701, 0.8479, 0.7755], ["O", 0.3004, 0.7242, 0.9151], ["O", 0.7053, 0.3936, 0.6383], ["O", 0.8602, 0.2479, 0.7648], ["O", 0.5063, 0.8046, 0.4539], ["O", 0.4995, 0.5277, 0.8206], ["Si", 0.5174, 0.6924, 0.5475], ["O", 0.6239, 0.3178, 0.5716], ["Si", 0.6097, 0.7224, 0.469], ["O", 0.1086, 0.7198, 0.9591], ["O", 0.5476, 0.0393, 0.4665], ["O", 0.4037, 0.9935, 0.6885], ["Si", 0.9118, 0.0295, 0.6899], ["O", 0.2873, 0.9234, 0.8648], ["O", 0.8555, 0.5153, 0.6737], ["O", 0.1823, 0.4954, 0.5175], ["O", 0.5791, 0.7507, 0.6401], ["O", 0.1965, 0.798, 0.4537], ["O", 0.849, 0.3003, 0.5493], ["O", 0.2203, 0.7659, 0.7258], ["O", 0.9413, 0.7142, 0.4816], ["O", 0.7284, 0.7224, 0.9019], ["O", 0.9885, 0.4318, 0.7298], ["O", 0.5851, 0.1336, 0.7039], ["Si", 0.8016, 0.1887, 0.8025], ["O", 0.7035, 0.5844, 0.9671], ["Ta", 0.4049, 0.8585, 0.833], ["Si", 0.0129, 0.0335, 0.941], ["O", 0.9066, 0.4526, 0.6029], ["O", 0.6567, 0.4508, 0.8735], ["Ta", 0.7832, 0.8829, 0.915], ["O", 0.4069, 0.0747, 0.5527], ["O", 0.9296, 0.6963, 0.7424], ["O", 0.6018, 0.971, 0.6508], ["Ta", 0.2041, 0.9647, 0.455], ["Si", 0.1508, 0.9399, 0.8777], ["O", 0.8692, 0.761, 0.9518], ["Si", 0.3905, 0.5112, 0.6064], ["Ta", 0.2953, 0.6252, 0.6951], ["O", 0.9892, 0.1462, 0.7027], ["O", 0.4695, 0.5754, 0.8962], ["Ta", 0.7057, 0.923, 0.812], ["O", 0.4489, 0.3626, 0.8699], ["O", 0.5704, 0.8384, 0.8042], ["O", 0.1017, 0.8084, 0.887], ["O", 0.7252, 0.7967, 0.482], ["O", 0.8298, 0.3224, 0.9001], ["O", 0.4643, 0.2893, 0.9474], ["O", 0.7887, 0.0229, 0.4715], ["Si", 0.203, 0.396, 0.5495], ["Si", 0.7122, 0.2871, 0.537], ["O", 0.949, 0.7228, 0.6671], ["Si", 0.9429, 0.4016, 0.5612], ["O", 0.1827, 0.2966, 0.7274], ["Si", 0.5871, 0.3346, 0.4714], ["Si", 0.211, 0.8388, 0.765], ["O", 0.8783, 0.8625, 0.421], ["O", 0.3405, 0.932, 0.4222]]}, "definitions": "The barrier for holes is the channel's valence edge less the insulator's, and that for electrons is the insulator's conduction edge less the channel's. By our own rule, the glass's valence edge passes over one filled level for every 20 anions, which in oxides usually puts it 0.2 to 0.7 eV under the highest, and with nitrogen can put it further. Its conduction edge passes over up to as many empty levels that are spread over fewer than ten atoms.", "run_times": ["r²SCAN and HSE06 on the channel's crystal in our DFT code (8 atoms): 41 s on 16 vCPUs (AMD EPYC).", "melt, quench and vibrations of the glass with PET-MAD, 6 runs (107 atoms): 2,480 to 3,565 s each on 4 vCPUs (AMD EPYC).", "r²SCAN relaxation of the glass in our DFT code, 6 runs (107 atoms): 156 to 542 s each on 16 vCPUs (Intel Xeon).", "levels of the glass in our DFT code, once with HSE06 and twice with dielectric-dependent PBE0, 6 runs (107 atoms): 221 to 719 s each on 16 vCPUs (AMD EPYC, Intel Xeon).", "melt and quench of the insulator on the channel with PET-MAD, 10 runs (245 atoms): 529 to 1,305 s each on 16 vCPUs (AMD EPYC, Intel Xeon).", "r²SCAN relaxation of the stack in our DFT code, 10 runs (245 atoms): 223 to 1,096 s each on 16 vCPUs (AMD EPYC, Intel Xeon)."]}